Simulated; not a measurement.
{"formula": "CaB6O10", "space_group": "P2_1/c", "property": "infrared spectrum", "method": {"name": "r²SCAN, from the harmonic vibrations at Γ and the Born charges", "program": "dft", "known_error": "In our tests of r²SCAN on 200 measured infrared and Raman lines of 41 crystals, half of the frequencies were within 1.6% and nine in ten within 7%, soft ones worst, but no intensity was compared with a measurement."}, "notes": ["By symmetry, the optical modes are 51Ag + 51Bg, seen in Raman spectra alone; and 50Au + 49Bu, seen in infrared spectra alone.", "Only a few kinds of bond are examined in naming a mode's motion, so it may also stretch others.", "The lines are at their harmonic, transverse frequencies. Stability away from Γ wasn't calculated. Intensities are areas, averaged over directions and for a mole of the formula as it's written. A relative one has the largest as 100, and is null where symmetry forbids the line. Brackets give the direction of the field that is absorbed. Only the main shares of the kinetic energy are given.", "The remaining notes are on the crystal's structure and ground state.", "The gap in r²SCAN is typically 20 to 30% too narrow, by our tests."], "structure": {"cell": {"a": 9.81, "b": 8.715, "c": 9.094, "beta": 116.8}, "sites": [["Ca", "4e", 0.2208, 0.1155, 0.4611], ["B", "4e", 0.0824, 0.0254, 0.7641], ["B", "4e", 0.0815, 0.735, 0.3776], ["B", "4e", 0.2167, 0.53, 0.5624], ["B", "4e", 0.3251, 0.5542, 0.2532], ["B", "4e", 0.4433, 0.1199, 0.2808], ["B", "4e", 0.4981, 0.2277, 0.0596], ["O", "4e", 0.0237, 0.6331, 0.2495], ["O", "4e", 0.0509, 0.6124, 0.8504], ["O", "4e", 0.1547, 0.0768, 0.9362], ["O", "4e", 0.169, 0.6822, 0.5344], ["O", "4e", 0.1961, 0.033, 0.6982], ["O", "4e", 0.3189, 0.0064, 0.219], ["O", "4e", 0.3741, 0.6382, 0.3966], ["O", "4e", 0.4048, 0.549, 0.1632], ["O", "4e", 0.4216, 0.2308, 0.1531], ["O", "4e", 0.4302, 0.1902, 0.4192]], "relaxed_in": "r²SCAN", "starting_structure": "a calculated one from the Materials Project"}, "values": {"infrared_active_lines": 99, "strongest_line_cm-1": 1357, "its_intensity_km_per_mol": 1979, "total_intensity_km_per_mol": 15721, "highest_polar_longitudinal_frequency_cm-1": 1520, "lines": [{"frequency_cm-1": 68, "symmetry": "Ag", "relative_intensity": null, "raman_active": true, "kinetic_energy": "O 48%, Ca 36%, B 15%"}, {"frequency_cm-1": 82, "symmetry": "Bg", "relative_intensity": null, "raman_active": true, "kinetic_energy": "O 77%, B 21%"}, {"frequency_cm-1": 84, "symmetry": "Au (∥ b)", "relative_intensity": 0, "raman_active": false, "kinetic_energy": "O 74%, B 20%"}, {"frequency_cm-1": 88, "symmetry": "Ag", "relative_intensity": null, "raman_active": true, "kinetic_energy": "O 50%, Ca 31%, B 19%"}, {"frequency_cm-1": 93, "symmetry": "Ag", "relative_intensity": null, "raman_active": true, "kinetic_energy": "O 69%, B 21%"}, {"frequency_cm-1": 96, "symmetry": "Bu (⊥ b)", "relative_intensity": 0, "raman_active": false, "kinetic_energy": "O 74%, B 20%"}, {"frequency_cm-1": 97, "symmetry": "Au (∥ b)", "relative_intensity": 1, "raman_active": false, "kinetic_energy": "Ca 59%, O 34%"}, {"frequency_cm-1": 108, "symmetry": "Bg", "relative_intensity": null, "raman_active": true, "kinetic_energy": "O 66%, B 18%, Ca 16%"}, {"frequency_cm-1": 108, "symmetry": "Au (∥ b)", "relative_intensity": 0, "raman_active": false, "kinetic_energy": "O 79%, B 16%"}, {"frequency_cm-1": 108, "symmetry": "Bu (⊥ b)", "relative_intensity": 2, "raman_active": false, "kinetic_energy": "Ca 54%, O 39%"}, {"frequency_cm-1": 114, "symmetry": "Ag", "relative_intensity": null, "raman_active": true, "kinetic_energy": "O 66%, B 18%, Ca 16%"}, {"frequency_cm-1": 118, "symmetry": "Bg", "relative_intensity": null, "raman_active": true, "kinetic_energy": "Ca 45%, O 43%"}, {"frequency_cm-1": 127, "symmetry": "Bu (⊥ b)", "relative_intensity": 0, "raman_active": false, "kinetic_energy": "O 75%"}, {"frequency_cm-1": 128, "symmetry": "Ag", "relative_intensity": null, "raman_active": true, "kinetic_energy": "O 63%, B 19%, Ca 18%"}, {"frequency_cm-1": 134, "symmetry": "Bg", "relative_intensity": null, "raman_active": true, "kinetic_energy": "O 47%, Ca 40%"}, {"frequency_cm-1": 145, "symmetry": "Ag", "relative_intensity": null, "raman_active": true, "kinetic_energy": "O 81%"}, {"frequency_cm-1": 145, "symmetry": "Au (∥ b)", "relative_intensity": 1, "raman_active": false, "kinetic_energy": "O 70%, Ca 16%"}, {"frequency_cm-1": 151, "symmetry": "Ag", "relative_intensity": null, "raman_active": true, "kinetic_energy": "O 65%, Ca 22%"}, {"frequency_cm-1": 152, "symmetry": "Au (∥ b)", "relative_intensity": 2, "raman_active": false, "kinetic_energy": "O 62%, Ca 24%"}, {"frequency_cm-1": 152, "symmetry": "Bg", "relative_intensity": null, "raman_active": true, "kinetic_energy": "O 73%, B 21%"}, {"frequency_cm-1": 161, "symmetry": "Bu (⊥ b)", "relative_intensity": 0, "raman_active": false, "kinetic_energy": "O 62%, Ca 28%"}, {"frequency_cm-1": 167, "symmetry": "Bg", "relative_intensity": null, "raman_active": true, "kinetic_energy": "O 73%, Ca 16%"}, {"frequency_cm-1": 170, "symmetry": "Bu (⊥ b)", "relative_intensity": 0, "raman_active": false, "kinetic_energy": "O 79%"}, {"frequency_cm-1": 171, "symmetry": "Au (∥ b)", "relative_intensity": 0, "raman_active": false, "kinetic_energy": "O 77%"}, {"frequency_cm-1": 187, "symmetry": "Bg", "relative_intensity": null, "raman_active": true, "kinetic_energy": "O 80%"}, {"frequency_cm-1": 191, "symmetry": "Ag", "relative_intensity": null, "raman_active": true, "kinetic_energy": "O 87%"}, {"frequency_cm-1": 194, "symmetry": "Au (∥ b)", "relative_intensity": 0, "raman_active": false, "kinetic_energy": "O 86%"}, {"frequency_cm-1": 200, "symmetry": "Ag", "relative_intensity": null, "raman_active": true, "kinetic_energy": "O 75%, B 19%"}, {"frequency_cm-1": 203, "symmetry": "Bg", "relative_intensity": null, "raman_active": true, "kinetic_energy": "O 60%, Ca 31%"}, {"frequency_cm-1": 203, "symmetry": "Bu (⊥ b)", "relative_intensity": 0, "raman_active": false, "kinetic_energy": "O 87%"}, {"frequency_cm-1": 206, "symmetry": "Bg", "relative_intensity": null, "raman_active": true, "kinetic_energy": "O 83%"}, {"frequency_cm-1": 212, "symmetry": "Ag", "relative_intensity": null, "raman_active": true, "kinetic_energy": "O 87%"}, {"frequency_cm-1": 212, "symmetry": "Au (∥ b)", "relative_intensity": 0, "raman_active": false, "kinetic_energy": "O 67%, Ca 20%"}, {"frequency_cm-1": 224, "symmetry": "Bu (⊥ b)", "relative_intensity": 0, "raman_active": false, "kinetic_energy": "O 83%, B 17%"}, {"frequency_cm-1": 225, "symmetry": "Bg", "relative_intensity": null, "raman_active": true, "kinetic_energy": "O 51%, Ca 43%"}, {"frequency_cm-1": 227, "symmetry": "Bu (⊥ b)", "relative_intensity": 4, "raman_active": false, "kinetic_energy": "O 50%, Ca 42%"}, {"frequency_cm-1": 229, "symmetry": "Ag", "relative_intensity": null, "raman_active": true, "kinetic_energy": "O 76%, B 15%"}, {"frequency_cm-1": 241, "symmetry": "Au (∥ b)", "relative_intensity": 0, "raman_active": false, "kinetic_energy": "O 58%, Ca 33%"}, {"frequency_cm-1": 251, "symmetry": "Bg", "relative_intensity": null, "raman_active": true, "kinetic_energy": "O 72%, Ca 15%"}, {"frequency_cm-1": 254, "symmetry": "Au (∥ b)", "relative_intensity": 0, "raman_active": false, "kinetic_energy": "O 69%, Ca 24%"}, {"frequency_cm-1": 254, "symmetry": "Bu (⊥ b)", "relative_intensity": 2, "raman_active": false, "kinetic_energy": "O 67%, Ca 27%"}, {"frequency_cm-1": 259, "symmetry": "Bu (⊥ b)", "relative_intensity": 0, "raman_active": false, "kinetic_energy": "O 84%"}, {"frequency_cm-1": 260, "symmetry": "Au (∥ b)", "relative_intensity": 0, "raman_active": false, "kinetic_energy": "O 76%, Ca 19%"}, {"frequency_cm-1": 260, "symmetry": "Ag", "relative_intensity": null, "raman_active": true, "kinetic_energy": "O 59%, Ca 30%"}, {"frequency_cm-1": 281, "symmetry": "Ag", "relative_intensity": null, "raman_active": true, "kinetic_energy": "Ca 65%, O 31%"}, {"frequency_cm-1": 283, "symmetry": "Bg", "relative_intensity": null, "raman_active": true, "kinetic_energy": "O 72%, Ca 25%"}, {"frequency_cm-1": 289, "symmetry": "Ag", "relative_intensity": null, "raman_active": true, "kinetic_energy": "O 73%, B 18%"}, {"frequency_cm-1": 293, "symmetry": "Au (∥ b)", "relative_intensity": 0, "raman_active": false, "kinetic_energy": "O 61%, Ca 26%"}, {"frequency_cm-1": 294, "symmetry": "Bu (⊥ b)", "relative_intensity": 8, "raman_active": false, "kinetic_energy": "Ca 58%, O 34%"}, {"frequency_cm-1": 302, "symmetry": "Bg", "relative_intensity": null, "raman_active": true, "kinetic_energy": "O 79%, B 16%"}, {"frequency_cm-1": 308, "symmetry": "Au (∥ b)", "relative_intensity": 0, "raman_active": false, "kinetic_energy": "O 72%"}, {"frequency_cm-1": 313, "symmetry": "Ag", "relative_intensity": null, "raman_active": true, "kinetic_energy": "O 75%"}, {"frequency_cm-1": 316, "symmetry": "Bg", "relative_intensity": null, "raman_active": true, "kinetic_energy": "O 81%, B 15%"}, {"frequency_cm-1": 323, "symmetry": "Bu (⊥ b)", "relative_intensity": 0, "raman_active": false, "kinetic_energy": "O 87%"}, {"frequency_cm-1": 324, "symmetry": "Bu (⊥ b)", "relative_intensity": 1, "raman_active": false, "kinetic_energy": "O 76%"}, {"frequency_cm-1": 326, "symmetry": "Bg", "relative_intensity": null, "raman_active": true, "kinetic_energy": "O 79%, B 18%"}, {"frequency_cm-1": 326, "symmetry": "Au (∥ b)", "relative_intensity": 0, "raman_active": false, "kinetic_energy": "O 81%, B 16%"}, {"frequency_cm-1": 352, "symmetry": "Au (∥ b)", "relative_intensity": 0, "raman_active": false, "kinetic_energy": "O 79%, B 17%"}, {"frequency_cm-1": 353, "symmetry": "Bu (⊥ b)", "relative_intensity": 1, "raman_active": false, "kinetic_energy": "O 84%"}, {"frequency_cm-1": 355, "symmetry": "Ag", "relative_intensity": null, "raman_active": true, "kinetic_energy": "O 88%"}, {"frequency_cm-1": 363, "symmetry": "Bg", "relative_intensity": null, "raman_active": true, "kinetic_energy": "O 67%, Ca 19%"}, {"frequency_cm-1": 380, "symmetry": "Au (∥ b)", "relative_intensity": 0, "raman_active": false, "kinetic_energy": "O 74%, B 18%"}, {"frequency_cm-1": 382, "symmetry": "Ag", "relative_intensity": null, "raman_active": true, "kinetic_energy": "O 75%, B 18%"}, {"frequency_cm-1": 387, "symmetry": "Bu (⊥ b)", "relative_intensity": 0, "raman_active": false, "kinetic_energy": "O 80%, B 19%"}, {"frequency_cm-1": 403, "symmetry": "Bg", "relative_intensity": null, "raman_active": true, "kinetic_energy": "O 83%"}, {"frequency_cm-1": 407, "symmetry": "Au (∥ b)", "relative_intensity": 0, "raman_active": false, "kinetic_energy": "O 80%, B 17%"}, {"frequency_cm-1": 419, "symmetry": "Bg", "relative_intensity": null, "raman_active": true, "kinetic_energy": "O 81%, B 18%"}, {"frequency_cm-1": 421, "symmetry": "Ag", "relative_intensity": null, "raman_active": true, "kinetic_energy": "O 88%"}, {"frequency_cm-1": 429, "symmetry": "Bu (⊥ b)", "relative_intensity": 0, "raman_active": false, "kinetic_energy": "O 83%, B 17%"}, {"frequency_cm-1": 444, "symmetry": "Ag", "relative_intensity": null, "raman_active": true, "kinetic_energy": "O 85%"}, {"frequency_cm-1": 445, "symmetry": "Au (∥ b)", "relative_intensity": 0, "raman_active": false, "kinetic_energy": "O 85%"}, {"frequency_cm-1": 455, "symmetry": "Bg", "relative_intensity": null, "raman_active": true, "kinetic_energy": "O 85%"}, {"frequency_cm-1": 461, "symmetry": "Bu (⊥ b)", "relative_intensity": 0, "raman_active": false, "kinetic_energy": "O 90%"}, {"frequency_cm-1": 474, "symmetry": "Ag", "relative_intensity": null, "raman_active": true, "kinetic_energy": "O 86%"}, {"frequency_cm-1": 477, "symmetry": "Bu (⊥ b)", "relative_intensity": 2, "raman_active": false, "kinetic_energy": "O 84%, B 15%"}, {"frequency_cm-1": 478, "symmetry": "Bg", "relative_intensity": null, "raman_active": true, "kinetic_energy": "O 92%"}, {"frequency_cm-1": 479, "symmetry": "Au (∥ b)", "relative_intensity": 0, "raman_active": false, "kinetic_energy": "O 86%"}, {"frequency_cm-1": 488, "symmetry": "Ag", "relative_intensity": null, "raman_active": true, "kinetic_energy": "O 76%, B 24%"}, {"frequency_cm-1": 489, "symmetry": "Au (∥ b)", "relative_intensity": 0, "raman_active": false, "kinetic_energy": "O 79%, B 18%"}, {"frequency_cm-1": 508, "symmetry": "Bu (⊥ b)", "relative_intensity": 3, "raman_active": false, "kinetic_energy": "O 71%, B 28%"}, {"frequency_cm-1": 509, "symmetry": "Au (∥ b)", "relative_intensity": 1, "raman_active": false, "kinetic_energy": "O 69%, B 30%"}, {"frequency_cm-1": 515, "symmetry": "Bg", "relative_intensity": null, "raman_active": true, "kinetic_energy": "O 70%, B 30%"}, {"frequency_cm-1": 538, "symmetry": "Ag", "relative_intensity": null, "raman_active": true, "kinetic_energy": "O 83%, B 17%"}, {"frequency_cm-1": 539, "symmetry": "Bu (⊥ b)", "relative_intensity": 1, "raman_active": false, "kinetic_energy": "O 85%"}, {"frequency_cm-1": 543, "symmetry": "Bg", "relative_intensity": null, "raman_active": true, "kinetic_energy": "O 68%, B 32%"}, {"frequency_cm-1": 555, "symmetry": "Bg", "relative_intensity": null, "raman_active": true, "kinetic_energy": "O 72%, B 28%"}, {"frequency_cm-1": 563, "symmetry": "Au (∥ b)", "relative_intensity": 0, "raman_active": false, "kinetic_energy": "O 76%, B 24%"}, {"frequency_cm-1": 565, "symmetry": "Ag", "relative_intensity": null, "raman_active": true, "kinetic_energy": "O 71%, B 29%"}, {"frequency_cm-1": 571, "symmetry": "Bu (⊥ b)", "relative_intensity": 0, "raman_active": false, "kinetic_energy": "O 70%, B 30%"}, {"frequency_cm-1": 572, "symmetry": "Bu (⊥ b)", "relative_intensity": 3, "raman_active": false, "kinetic_energy": "O 66%, B 34%"}, {"frequency_cm-1": 585, "symmetry": "Ag", "relative_intensity": null, "raman_active": true, "kinetic_energy": "O 69%, B 31%"}, {"frequency_cm-1": 585, "symmetry": "Bg", "relative_intensity": null, "raman_active": true, "kinetic_energy": "O 81%, B 19%"}, {"frequency_cm-1": 598, "symmetry": "Au (∥ b)", "relative_intensity": 0, "raman_active": false, "kinetic_energy": "O 75%, B 25%"}, {"frequency_cm-1": 607, "symmetry": "Bu (⊥ b)", "relative_intensity": 1, "raman_active": false, "kinetic_energy": "O 63%, B 37%"}, {"frequency_cm-1": 612, "symmetry": "Ag", "relative_intensity": null, "raman_active": true, "kinetic_energy": "O 71%, B 29%"}, {"frequency_cm-1": 634, "symmetry": "Ag", "relative_intensity": null, "raman_active": true, "kinetic_energy": "B 67%, O 33%"}, {"frequency_cm-1": 637, "symmetry": "Bg", "relative_intensity": null, "raman_active": true, "kinetic_energy": "B 70%, O 30%"}, {"frequency_cm-1": 639, "symmetry": "Au (∥ b)", "relative_intensity": 0, "raman_active": false, "kinetic_energy": "O 58%, B 42%"}, {"frequency_cm-1": 643, "symmetry": "Bg", "relative_intensity": null, "raman_active": true, "kinetic_energy": "O 57%, B 43%"}, {"frequency_cm-1": 647, "symmetry": "Bu (⊥ b)", "relative_intensity": 0, "raman_active": false, "kinetic_energy": "B 69%, O 31%"}, {"frequency_cm-1": 650, "symmetry": "Ag", "relative_intensity": null, "raman_active": true, "kinetic_energy": "B 53%, O 47%"}, {"frequency_cm-1": 654, "symmetry": "Bu (⊥ b)", "relative_intensity": 0, "raman_active": false, "kinetic_energy": "O 51%, B 49%"}, {"frequency_cm-1": 655, "symmetry": "Au (∥ b)", "relative_intensity": 0, "raman_active": false, "kinetic_energy": "B 78%, O 22%"}, {"frequency_cm-1": 660, "symmetry": "Au (∥ b)", "relative_intensity": 2, "raman_active": false, "kinetic_energy": "B 51%, O 49%"}, {"frequency_cm-1": 661, "symmetry": "Bg", "relative_intensity": null, "raman_active": true, "kinetic_energy": "B 72%, O 28%"}, {"frequency_cm-1": 667, "symmetry": "Ag", "relative_intensity": null, "raman_active": true, "kinetic_energy": "B 76%, O 24%"}, {"frequency_cm-1": 671, "symmetry": "Bu (⊥ b)", "relative_intensity": 4, "raman_active": false, "kinetic_energy": "B 63%, O 37%"}, {"frequency_cm-1": 672, "symmetry": "Bg", "relative_intensity": null, "raman_active": true, "kinetic_energy": "O 60%, B 40%"}, {"frequency_cm-1": 677, "symmetry": "Au (∥ b)", "relative_intensity": 4, "raman_active": false, "kinetic_energy": "B 69%, O 31%"}, {"frequency_cm-1": 680, "symmetry": "Bu (⊥ b)", "relative_intensity": 1, "raman_active": false, "kinetic_energy": "B 76%, O 24%"}, {"frequency_cm-1": 691, "symmetry": "Au (∥ b)", "relative_intensity": 0, "raman_active": false, "kinetic_energy": "B 58%, O 42%"}, {"frequency_cm-1": 698, "symmetry": "Bg", "relative_intensity": null, "raman_active": true, "kinetic_energy": "B 63%, O 37%"}, {"frequency_cm-1": 700, "symmetry": "Ag", "relative_intensity": null, "raman_active": true, "kinetic_energy": "O 66%, B 34%"}, {"frequency_cm-1": 701, "symmetry": "Bu (⊥ b)", "relative_intensity": 11, "raman_active": false, "kinetic_energy": "B 58%, O 42%"}, {"frequency_cm-1": 702, "symmetry": "Bg", "relative_intensity": null, "raman_active": true, "kinetic_energy": "B 71%, O 29%"}, {"frequency_cm-1": 707, "symmetry": "Ag", "relative_intensity": null, "raman_active": true, "kinetic_energy": "B 65%, O 35%"}, {"frequency_cm-1": 712, "symmetry": "Au (∥ b)", "relative_intensity": 0, "raman_active": false, "kinetic_energy": "O 56%, B 44%"}, {"frequency_cm-1": 714, "symmetry": "Bu (⊥ b)", "relative_intensity": 4, "raman_active": false, "kinetic_energy": "O 65%, B 35%"}, {"frequency_cm-1": 721, "symmetry": "Ag", "relative_intensity": null, "raman_active": true, "kinetic_energy": "B 52%, O 48%"}, {"frequency_cm-1": 728, "symmetry": "Au (∥ b)", "relative_intensity": 5, "raman_active": false, "kinetic_energy": "O 67%, B 33%"}, {"frequency_cm-1": 758, "symmetry": "Bg", "relative_intensity": null, "raman_active": true, "kinetic_energy": "O 78%, B 22%"}, {"frequency_cm-1": 771, "symmetry": "Au (∥ b)", "relative_intensity": 0, "raman_active": false, "kinetic_energy": "O 88%"}, {"frequency_cm-1": 772, "symmetry": "Ag", "relative_intensity": null, "raman_active": true, "kinetic_energy": "O 89%"}, {"frequency_cm-1": 780, "symmetry": "Bu (⊥ b)", "relative_intensity": 3, "raman_active": false, "kinetic_energy": "O 92%"}, {"frequency_cm-1": 783, "symmetry": "Bg", "relative_intensity": null, "raman_active": true, "kinetic_energy": "O 87%"}, {"frequency_cm-1": 791, "symmetry": "Bu (⊥ b)", "relative_intensity": 2, "raman_active": false, "kinetic_energy": "O 94%"}, {"frequency_cm-1": 797, "symmetry": "Ag", "relative_intensity": null, "raman_active": true, "kinetic_energy": "O 95%"}, {"frequency_cm-1": 797, "symmetry": "Bg", "relative_intensity": null, "raman_active": true, "kinetic_energy": "O 92%"}, {"frequency_cm-1": 802, "symmetry": "Au (∥ b)", "relative_intensity": 0, "raman_active": false, "kinetic_energy": "O 96%"}, {"frequency_cm-1": 819, "symmetry": "Bg", "relative_intensity": null, "raman_active": true, "kinetic_energy": "O 69%, B 31%"}, {"frequency_cm-1": 822, "symmetry": "Bu (⊥ b)", "relative_intensity": 8, "raman_active": false, "kinetic_energy": "O 69%, B 31%"}, {"frequency_cm-1": 827, "symmetry": "Au (∥ b)", "relative_intensity": 4, "raman_active": false, "kinetic_energy": "O 61%, B 39%"}, {"frequency_cm-1": 833, "symmetry": "Ag", "relative_intensity": null, "raman_active": true, "kinetic_energy": "O 65%, B 35%"}, {"frequency_cm-1": 852, "symmetry": "Bg", "relative_intensity": null, "raman_active": true, "kinetic_energy": "O 61%, B 39%"}, {"frequency_cm-1": 866, "symmetry": "Ag", "relative_intensity": null, "raman_active": true, "kinetic_energy": "B 64%, O 36%", "motion": "stretches B–O"}, {"frequency_cm-1": 867, "symmetry": "Bu (⊥ b)", "relative_intensity": 46, "raman_active": false, "kinetic_energy": "B 60%, O 40%", "motion": "stretches B–O"}, {"frequency_cm-1": 869, "symmetry": "Au (∥ b)", "relative_intensity": 6, "raman_active": false, "kinetic_energy": "O 54%, B 46%", "motion": "stretches B–O"}, {"frequency_cm-1": 878, "symmetry": "Bg", "relative_intensity": null, "raman_active": true, "kinetic_energy": "B 56%, O 44%", "motion": "stretches B–O"}, {"frequency_cm-1": 890, "symmetry": "Au (∥ b)", "relative_intensity": 7, "raman_active": false, "kinetic_energy": "B 62%, O 38%", "motion": "stretches B–O"}, {"frequency_cm-1": 894, "symmetry": "Bg", "relative_intensity": null, "raman_active": true, "kinetic_energy": "B 65%, O 35%", "motion": "stretches B–O"}, {"frequency_cm-1": 911, "symmetry": "Bu (⊥ b)", "relative_intensity": 25, "raman_active": false, "kinetic_energy": "O 50%, B 50%", "motion": "stretches B–O"}, {"frequency_cm-1": 922, "symmetry": "Ag", "relative_intensity": null, "raman_active": true, "kinetic_energy": "B 55%, O 45%", "motion": "stretches B–O"}, {"frequency_cm-1": 941, "symmetry": "Bu (⊥ b)", "relative_intensity": 42, "raman_active": false, "kinetic_energy": "O 54%, B 46%", "motion": "stretches B–O"}, {"frequency_cm-1": 943, "symmetry": "Au (∥ b)", "relative_intensity": 2, "raman_active": false, "kinetic_energy": "B 64%, O 36%", "motion": "stretches B–O"}, {"frequency_cm-1": 945, "symmetry": "Ag", "relative_intensity": null, "raman_active": true, "kinetic_energy": "B 68%, O 32%", "motion": "stretches B–O"}, {"frequency_cm-1": 953, "symmetry": "Au (∥ b)", "relative_intensity": 48, "raman_active": false, "kinetic_energy": "B 60%, O 40%", "motion": "stretches B–O"}, {"frequency_cm-1": 974, "symmetry": "Bg", "relative_intensity": null, "raman_active": true, "kinetic_energy": "B 52%, O 48%", "motion": "stretches B–O"}, {"frequency_cm-1": 979, "symmetry": "Bg", "relative_intensity": null, "raman_active": true, "kinetic_energy": "B 58%, O 42%", "motion": "stretches B–O"}, {"frequency_cm-1": 980, "symmetry": "Bu (⊥ b)", "relative_intensity": 48, "raman_active": false, "kinetic_energy": "B 57%, O 43%", "motion": "stretches B–O"}, {"frequency_cm-1": 981, "symmetry": "Au (∥ b)", "relative_intensity": 11, "raman_active": false, "kinetic_energy": "B 61%, O 38%", "motion": "stretches B–O"}, {"frequency_cm-1": 990, "symmetry": "Ag", "relative_intensity": null, "raman_active": true, "kinetic_energy": "B 63%, O 37%", "motion": "stretches B–O"}, {"frequency_cm-1": 995, "symmetry": "Ag", "relative_intensity": null, "raman_active": true, "kinetic_energy": "O 77%, B 23%", "motion": "stretches B–O"}, {"frequency_cm-1": 1000, "symmetry": "Bu (⊥ b)", "relative_intensity": 36, "raman_active": false, "kinetic_energy": "B 67%, O 33%", "motion": "stretches B–O"}, {"frequency_cm-1": 1001, "symmetry": "Au (∥ b)", "relative_intensity": 5, "raman_active": false, "kinetic_energy": "O 60%, B 40%", "motion": "stretches B–O"}, {"frequency_cm-1": 1001, "symmetry": "Ag", "relative_intensity": null, "raman_active": true, "kinetic_energy": "B 67%, O 33%", "motion": "stretches B–O"}, {"frequency_cm-1": 1027, "symmetry": "Bu (⊥ b)", "relative_intensity": 8, "raman_active": false, "kinetic_energy": "O 74%, B 26%", "motion": "stretches B–O"}, {"frequency_cm-1": 1050, "symmetry": "Bg", "relative_intensity": null, "raman_active": true, "kinetic_energy": "O 70%, B 30%", "motion": "stretches B–O"}, {"frequency_cm-1": 1061, "symmetry": "Ag", "relative_intensity": null, "raman_active": true, "kinetic_energy": "O 57%, B 42%", "motion": "stretches B–O"}, {"frequency_cm-1": 1063, "symmetry": "Bu (⊥ b)", "relative_intensity": 13, "raman_active": false, "kinetic_energy": "O 63%, B 37%", "motion": "stretches B–O"}, {"frequency_cm-1": 1073, "symmetry": "Bg", "relative_intensity": null, "raman_active": true, "kinetic_energy": "O 63%, B 37%", "motion": "stretches B–O"}, {"frequency_cm-1": 1077, "symmetry": "Au (∥ b)", "relative_intensity": 2, "raman_active": false, "kinetic_energy": "O 76%, B 24%", "motion": "stretches B–O"}, {"frequency_cm-1": 1092, "symmetry": "Ag", "relative_intensity": null, "raman_active": true, "kinetic_energy": "O 75%, B 25%", "motion": "stretches B–O"}, {"frequency_cm-1": 1098, "symmetry": "Au (∥ b)", "relative_intensity": 30, "raman_active": false, "kinetic_energy": "O 70%, B 30%", "motion": "stretches B–O"}, {"frequency_cm-1": 1099, "symmetry": "Bu (⊥ b)", "relative_intensity": 19, "raman_active": false, "kinetic_energy": "B 64%, O 36%", "motion": "stretches B–O"}, {"frequency_cm-1": 1106, "symmetry": "Bg", "relative_intensity": null, "raman_active": true, "kinetic_energy": "B 60%, O 40%", "motion": "stretches B–O"}, {"frequency_cm-1": 1135, "symmetry": "Ag", "relative_intensity": null, "raman_active": true, "kinetic_energy": "O 79%, B 21%", "motion": "stretches B–O"}, {"frequency_cm-1": 1142, "symmetry": "Bu (⊥ b)", "relative_intensity": 9, "raman_active": false, "kinetic_energy": "O 74%, B 26%", "motion": "stretches B–O"}, {"frequency_cm-1": 1171, "symmetry": "Bg", "relative_intensity": null, "raman_active": true, "kinetic_energy": "O 55%, B 45%", "motion": "stretches B–O"}, {"frequency_cm-1": 1174, "symmetry": "Au (∥ b)", "relative_intensity": 0, "raman_active": false, "kinetic_energy": "O 55%, B 45%", "motion": "stretches B–O"}, {"frequency_cm-1": 1267, "symmetry": "Ag", "relative_intensity": null, "raman_active": true, "kinetic_energy": "B 62%, O 38%", "motion": "stretches B–O"}, {"frequency_cm-1": 1270, "symmetry": "Au (∥ b)", "relative_intensity": 10, "raman_active": false, "kinetic_energy": "B 62%, O 38%", "motion": "stretches B–O"}, {"frequency_cm-1": 1276, "symmetry": "Bg", "relative_intensity": null, "raman_active": true, "kinetic_energy": "B 63%, O 37%", "motion": "stretches B–O"}, {"frequency_cm-1": 1297, "symmetry": "Bu (⊥ b)", "relative_intensity": 4, "raman_active": false, "kinetic_energy": "B 64%, O 36%", "motion": "stretches B–O"}, {"frequency_cm-1": 1311, "symmetry": "Ag", "relative_intensity": null, "raman_active": true, "kinetic_energy": "B 68%, O 32%", "motion": "stretches B–O"}, {"frequency_cm-1": 1313, "symmetry": "Au (∥ b)", "relative_intensity": 0, "raman_active": false, "kinetic_energy": "B 68%, O 32%", "motion": "stretches B–O"}, {"frequency_cm-1": 1322, "symmetry": "Ag", "relative_intensity": null, "raman_active": true, "kinetic_energy": "B 74%, O 26%", "motion": "stretches B–O"}, {"frequency_cm-1": 1327, "symmetry": "Ag", "relative_intensity": null, "raman_active": true, "kinetic_energy": "B 74%, O 26%", "motion": "stretches B–O"}, {"frequency_cm-1": 1328, "symmetry": "Bu (⊥ b)", "relative_intensity": 30, "raman_active": false, "kinetic_energy": "B 74%, O 26%", "motion": "stretches B–O"}, {"frequency_cm-1": 1329, "symmetry": "Bg", "relative_intensity": null, "raman_active": true, "kinetic_energy": "B 72%, O 28%", "motion": "stretches B–O"}, {"frequency_cm-1": 1331, "symmetry": "Au (∥ b)", "relative_intensity": 64, "raman_active": false, "kinetic_energy": "B 76%, O 24%", "motion": "stretches B–O"}, {"frequency_cm-1": 1334, "symmetry": "Bu (⊥ b)", "relative_intensity": 41, "raman_active": false, "kinetic_energy": "B 73%, O 27%", "motion": "stretches B–O"}, {"frequency_cm-1": 1339, "symmetry": "Bg", "relative_intensity": null, "raman_active": true, "kinetic_energy": "B 73%, O 27%", "motion": "stretches B–O"}, {"frequency_cm-1": 1344, "symmetry": "Au (∥ b)", "relative_intensity": 31, "raman_active": false, "kinetic_energy": "B 72%, O 28%", "motion": "stretches B–O"}, {"frequency_cm-1": 1345, "symmetry": "Bg", "relative_intensity": null, "raman_active": true, "kinetic_energy": "B 70%, O 29%", "motion": "stretches B–O"}, {"frequency_cm-1": 1354, "symmetry": "Ag", "relative_intensity": null, "raman_active": true, "kinetic_energy": "B 76%, O 24%", "motion": "stretches B–O"}, {"frequency_cm-1": 1357, "symmetry": "Bu (⊥ b)", "relative_intensity": 100, "raman_active": false, "kinetic_energy": "B 73%, O 27%", "motion": "stretches B–O"}, {"frequency_cm-1": 1373, "symmetry": "Bu (⊥ b)", "relative_intensity": 12, "raman_active": false, "kinetic_energy": "B 69%, O 31%", "motion": "stretches B–O"}, {"frequency_cm-1": 1389, "symmetry": "Au (∥ b)", "relative_intensity": 9, "raman_active": false, "kinetic_energy": "B 77%, O 22%", "motion": "stretches B–O"}, {"frequency_cm-1": 1390, "symmetry": "Bg", "relative_intensity": null, "raman_active": true, "kinetic_energy": "B 72%, O 28%", "motion": "stretches B–O"}, {"frequency_cm-1": 1403, "symmetry": "Ag", "relative_intensity": null, "raman_active": true, "kinetic_energy": "B 77%, O 23%", "motion": "stretches B–O"}, {"frequency_cm-1": 1411, "symmetry": "Bu (⊥ b)", "relative_intensity": 14, "raman_active": false, "kinetic_energy": "B 72%, O 28%", "motion": "stretches B–O"}, {"frequency_cm-1": 1414, "symmetry": "Au (∥ b)", "relative_intensity": 2, "raman_active": false, "kinetic_energy": "B 75%, O 25%", "motion": "stretches B–O"}, {"frequency_cm-1": 1434, "symmetry": "Au (∥ b)", "relative_intensity": 0, "raman_active": false, "kinetic_energy": "B 70%, O 30%", "motion": "stretches B–O"}, {"frequency_cm-1": 1447, "symmetry": "Ag", "relative_intensity": null, "raman_active": true, "kinetic_energy": "B 69%, O 31%", "motion": "stretches B–O"}, {"frequency_cm-1": 1448, "symmetry": "Bg", "relative_intensity": null, "raman_active": true, "kinetic_energy": "B 74%, O 26%", "motion": "stretches B–O"}, {"frequency_cm-1": 1457, "symmetry": "Bu (⊥ b)", "relative_intensity": 15, "raman_active": false, "kinetic_energy": "B 68%, O 32%", "motion": "stretches B–O"}, {"frequency_cm-1": 1468, "symmetry": "Bu (⊥ b)", "relative_intensity": 6, "raman_active": false, "kinetic_energy": "B 68%, O 32%", "motion": "stretches B–O"}, {"frequency_cm-1": 1481, "symmetry": "Bg", "relative_intensity": null, "raman_active": true, "kinetic_energy": "B 66%, O 34%", "motion": "stretches B–O"}, {"frequency_cm-1": 1484, "symmetry": "Ag", "relative_intensity": null, "raman_active": true, "kinetic_energy": "B 69%, O 31%", "motion": "stretches B–O"}, {"frequency_cm-1": 1508, "symmetry": "Au (∥ b)", "relative_intensity": 4, "raman_active": false, "kinetic_energy": "B 64%, O 36%", "motion": "stretches B–O"}, {"frequency_cm-1": 1513, "symmetry": "Bg", "relative_intensity": null, "raman_active": true, "kinetic_energy": "B 66%, O 34%", "motion": "stretches B–O"}]}, "ground_state": {"method": "r²SCAN", "program": "dft", "energy_above_hull_meV_per_atom": 0, "magnetic_order": "none"}, "notes_on_the_results": {"notes": ["The Born charges, as means over directions and each element's atoms, are 2.46 for Ca, 2.28 for B and −1.62 for O. A line's dipole needn't follow from the mean Born charges, since their principal values run from 0.88 to 3.24 for B and from −3.06 to −0.60 for O."]}, "run_times": {"this_property": ["r²SCAN DFPT Γ-point phonons, permittivity and Born charges with their ground state (68 atoms, 16 k-points, further k-points of its own for the field's response): 4.7 min on 16 vCPUs (AMD EPYC)."]}}